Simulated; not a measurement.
{"formula": "Ca3YPd4", "space_group": "P4/mmm", "property": "optical response and colour of a metal", "method": {"name": "r²SCAN", "program": "dft", "known_error": "In our tests on 21 metals, its reflectance near 633 nm missed the measured one by 4 percentage points in the median, but by 19 to 28 in copper, TiN and AuAl₂, and in an earlier test by 38 in VN."}, "notes": ["The spectrum is that of independent particles, without local fields or spin–orbit coupling. The free electrons' damping isn't calculated, but taken as 0.1 eV. The transitions between bands are smeared by 0.1 eV, and their lifetimes, which would smooth peaks and dips, are left out.", "A reflectance is a flat surface's at normal incidence, and the colour is that of its mirror reflection in daylight. They and ε are means over polarisations. The film is free-standing and has that mean ε, and the sunlight is AM1.5G. The sphere is far smaller than the wavelength, and a value for a range is a mean over photon energy.", "The lowest plasmon is taken as the first energy at which ε₁ rises through zero with an ε₂ under 2, or under 5 if that zero is sharp. The strongest peak of energy loss can lie far higher. Over 8 eV ε₁ often grazes zero, so the plasmon can be many eV wide, and another zero could have counted. Its energy hasn't been tested against measurement."], "structure": {"cell": {"a": 3.504, "c": 14.085}, "sites": [["Ca", "1a", 0, 0, 0], ["Ca", "2g", 0, 0, 0.2484], ["Y", "1b", 0, 0, 0.5], ["Pd", "2h", 0.5, 0.5, 0.1248], ["Pd", "2h", 0.5, 0.5, 0.3848]], "relaxed_in": "r²SCAN", "starting_structure": "a calculated one from the Alexandria database"}, "values": {"unscreened_plasma_energy_of_free_electrons_eV": 4.77, "least_unscreened_plasma_energy_over_polarisations_eV": 4.55, "polarisation_of_plasmon_and_onset": "none, as they are those of the mean ε", "lowest_plasmon_eV": 9.88, "interband_onset_eV": null, "reflectance_percent": {"450 nm": 45, "550 nm": 63, "633 nm": 71, "650 nm": 73}, "permittivity_at_633_nm": {"ε1": -10, "ε2": 8.0}, "interband_ε2": {"0.5 eV": 29, "0.75 eV": 46, "1 eV": 47, "1.25 eV": 31, "1.5 eV": 18, "2 eV": 7.5, "3 eV": 5.1, "5 eV": 5.1}, "plasmonic_quality_−ε1/ε2_at_633_nm": 1.3, "colour_CIELAB": {"L*": 83, "a*": 1, "b*": 17, "C*": 17}, "sunlight_absorbed_by_an_opaque_piece_percent": 33, "daylight_through_a_10_nm_film_percent": 48, "width_of_hyperbolic_range_eV": 0.0, "absorption_of_a_small_sphere_in_water_um2_per_um3": {"400 to 700 nm": 38, "700 to 1350 nm": 4.0}, "mean_interband_ε2_from_800_to_2500_nm": 36}, "ground_state": {"method": "r²SCAN", "program": "dft", "energy_above_hull_meV_per_atom": 2, "magnetic_order": "none"}, "notes_on_the_results": {"notes": ["The free electrons' plasma energy is 4.77 eV (4.9 across c and 4.5 along c). The mean ε₁ first rises through zero at 3.83 eV, but with an ε₂ of 4.5 that is too damped to count as a plasmon. With such a loss a zero counts only if its width is under a fifth of its energy, and this one's width is more than that energy. The lowest zero that is sharp, or has little loss, is the plasmon at 9.88 eV.", "Up to 8 eV, the mean ε₂ of the transitions between bands has local peaks of 51 at 0.9 eV and 6.6 at 5.4 eV. It is already over 1 at 0.3 eV, the lowest energy that is looked at, so no onset is given. A clear window, in which it stays under 1 just above the plasmon, is looked for only where the plasmon lies under 5 eV.", "At 633 nm, depending on the polarisation, it reflects 73% across c and 67% along c, a contrast of 6 points.", "Between 0.5 and 5 eV, a small sphere of it in water absorbs with its most prominent peak at 3.16 eV, where its cross-section for each volume is 57 μm² per μm³ and ε is −1.6 + 4.9i for the polarisation that absorbs most. The sphere's plasmon needs ε₁ near −3.5 and a small ε₂.", "From 6.00 eV to 6.21 eV, ε₁ is negative for one polarisation and positive for another, and that is the widest of several such stretches. But to count as hyperbolic it has to be larger in size than ε₂ in both, and no such range is 0.05 eV wide. Within that stretch it comes nearest at 6.15 eV, where ε is −0.52 + 6.0i across c and 0.55 + 6.5i along c."]}, "run_times": {"this_property": ["r²SCAN single point with independent-particle optics (8 atoms, 324 k-points, 90 empty bands): 23 min on 4 vCPUs (AMD EPYC)."]}}